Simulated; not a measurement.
{"formula": "Y4GeAs2", "space_group": "I-42d", "property": "Bader charges", "method": {"name": "r²SCAN, with Bader's analysis of the density", "program": "our DFT code", "known_error": "In our tests on over 100 crystals, our DFT code's and VASP's mean charges of an element differed by 0.01 e in the median, and by about 0.3 e at most, in perchlorates, where our DFT code's match a calculation with all the electrons."}, "notes": ["A Bader charge is not an oxidation state: in a salt it's usually smaller, and in an alloy it also counts how the atoms share the space.", "Our own script averages the atoms' charges, and gives any maximum of the density on a bond between two like atoms of a non-metal or metalloid to those atoms.", "Electrons between the atoms, as in an electride, count as an atom's unless the density has a maximum there."], "caution": "The crystal's structure or ground state is in some doubt; see the notes after the results.", "structure": {"cell": {"a": 8.774, "c": 8.754}, "sites": [["Y", "16e", 0.0644, 0.1839, 0.3085], ["Ge", "4a", 0, 0, 0], ["As", "8d", 0.3755, 0.25, 0.125]], "relaxed_in": "r²SCAN", "starting_structure": "a calculated one from the Alexandria database"}, "values": {"mean_charges_e": {"Y": 1.57, "Ge": -2.23, "As": -2.02}, "mean_basin_volumes_Å3": {"Y": 17.0, "Ge": 34.3, "As": 33.1}}, "ground_state": {"method": "r²SCAN", "program": "our DFT code", "energy_above_hull_meV_per_atom": 85, "magnetic_order": "ferromagnetic"}, "notes_on_the_results": {"notes": ["The remaining notes are on the crystal's structure and ground state.", "DFT often gives a metal weak moments that the real one lacks, so this one's may not be real."]}, "run_times": {"this_property": ["Our DFT code, r²SCAN single point with Bader charges (14 atoms, 256 k-points, spin-polarised): 1.8 min on 16 vCPUs (Intel Xeon)."]}}